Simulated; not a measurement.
{"formula": "Sc4PN2", "space_group": "Cmcm", "property": "plasma frequency and Fermi velocity", "method": {"name": "r²SCAN", "program": "The DFT code and BoltzTraP2 26.3.1", "known_error": "In our tests on 28 metals, its plasma frequencies missed the measured ones by 13% in the median and were mostly too high, most of all in the magnets Fe and FeSn, at 1.7 and 2.6 times the measured."}, "notes": ["BoltzTraP2 interpolated the bands from 486 irreducible k-points. The sums over the Fermi surface are at 300 K, without spin–orbit coupling. The plasma frequency is Drude's, unscreened. All electrons are taken to have one mean free path λ, which isn't calculated. Correlations that make electrons heavier are left out.", "These are the figures of the magnetic order that is given, and can change much with that order."], "caution": "The crystal's structure or ground state is in some doubt; see the notes after the results.", "structure": {"cell": {"a": 3.379, "b": 10.831, "c": 11.114}, "sites": [["Sc", "4a", 0, 0, 0], ["Sc", "4c", 0, 0.4292, 0.25], ["Sc", "8f", 0, 0.264, 0.6083], ["P", "4c", 0, 0.1082, 0.25], ["N", "8f", 0, 0.3638, 0.0601]], "relaxed_in": "r²SCAN", "starting_structure": "a calculated one from the Alexandria database"}, "values": {"plasma_frequency_eV": 2.52, "rms_fermi_velocity_1e5_m_per_s": 3.05, "resistivity_times_mean_free_path_1e-16_ohm_m2": 25.0, "lowest_plasma_frequency_eV": 2.09, "highest_plasma_frequency_eV": 2.71, "resistivity_times_mean_free_path_along_best_axis_1e-16_ohm_m2": 21.7, "resistivity_times_mean_free_path_along_worst_axis_1e-16_ohm_m2": 34.3, "spin_polarisation_of_current_percent": 28}, "ground_state": {"method": "r²SCAN", "program": "dft", "energy_above_hull_meV_per_atom": 78, "magnetic_order": "ferromagnetic", "kind_of_order_is_decided_in_this_method": false}, "notes_on_the_results": {"notes": ["The plasma frequency is 2.71 eV along a, 2.70 along b and 2.09 along c, with a root mean square of 2.52.", "The resistivity times λ is 21.7 × 10⁻¹⁶ Ω m² along a, 22.3 along b and 34.3 along c, with a harmonic mean of 25.0.", "The mean plasma frequency is 2.01 eV for the majority spin and 1.51 eV for the minority spin, which add in squares. In these sums the two spins have 0.20 and 0.18 states per eV and atom, with root-mean-square velocities of 3.39 and 2.63 × 10⁵ m/s. With one relaxation time, the current's spin polarisation is 28%, in favour of the majority spin.", "The remaining notes are on the crystal's structure and ground state.", "The magnetic order is undecided, since a rougher run with opposed spins, which are slight within the atomic spheres, ended near or below parallel spins and wasn't followed up. DFT often gives a metal weak moments that the real one lacks, so this one's may not be real."]}, "run_times": {"this_property": ["r²SCAN single point with band energies, 5 runs (14 atoms, 450 k-points, spin-polarised): from 19 s (bands at 96 k-points) to 82 s (bands at 320 k-points) on 16 vCPUs, summing to 4.4 min.", "BoltzTraP2, band interpolation and Boltzmann transport, 3 runs (14 atoms): from 4 s (11 bands, 96 irreducible k-points) to 6 s (12 bands, 486 irreducible k-points) on 4 vCPUs (Intel Xeon), summing to 14 s.", "Together these used 72 vCPU-minutes."]}}